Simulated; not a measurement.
{"formula": "Cu10Te4S13", "space_group": "Cm", "property": "point defect", "of": {"defect": "S vacancy", "site": ["S", "4b", 0.3693, 0.3747, 0.5203]}, "method": {"name": "r²SCAN supercell at one k-point, searched from several starting structures in PBEsol, corrected for its size, and set against HSE06's band edges", "program": "VASP 6.6.1, with our DFT code for the band edges and the permittivity, and pydefect 0.10.1 for the correction", "known_error": "Seven anion vacancies' levels were 0.6 eV from measured ones on average; formation energies were 0.5 eV off for Schottky and Frenkel pairs, nearly all in halides, and a like calculation of neutral oxygen vacancies was 0.8 eV off."}, "notes": ["The remaining notes are on the crystal's structure and ground state.", "r²SCAN puts Cu's and Ag's filled d levels too high, so such a compound's gap is typically 0.6 to 1.1 eV too narrow, and can close."], "caution": "Some of these results are doubtful; see the notes after them.", "values": {"host_band_gap_eV": 1.25, "stable_charges": [0], "further_charges_may_be_stable": true, "transition_levels": [], "formation_energy_with_fermi_level_at_valence_band_top_eV": {"0": 0.95}, "formation_energy_with_fermi_level_in_mid_gap_eV": 0.95, "growth_for_these_energies": {"favours_the_defect": "most", "chemical_potentials_from_elements_at_0_K_eV": {"S": 0.0}, "in_equilibrium_with": ["the phases into which the crystal would decompose, in its place", "elemental S"]}}, "structure": {"cell": {"a": 10.142, "b": 14.619, "c": 8.914, "beta": 124.49}, "sites": [["Cu", "2a", 0, 0, 0], ["Cu", "2a", 0.4311, 0, 0.9897], ["Cu", "4b", 0.0952, 0.3742, 0.7456], ["Cu", "4b", 0.2147, 0.2545, 0.4976], ["Cu", "4b", 0.3305, 0.1098, 0.2265], ["Cu", "4b", 0.3356, 0.3747, 0.2451], ["Te", "2a", 0.2112, 0, 0.5283], ["Te", "2a", 0.6991, 0, 0.4696], ["Te", "4b", 0.4698, 0.2646, 0.9831], ["S", "2a", 0.2286, 0, 0.02], ["S", "2a", 0.7419, 0, 0.7711], ["S", "2a", 0.9631, 0, 0.2229], ["S", "4b", 0.0781, 0.3867, 0.9921], ["S", "4b", 0.1995, 0.2363, 0.7438], ["S", "4b", 0.3419, 0.1263, 0.4807], ["S", "4b", 0.3693, 0.3747, 0.5203], ["S", "4b", 0.453, 0.2401, 0.2453]], "relaxed_in": "r²SCAN", "starting_structure": "a calculated one from the Open Quantum Materials Database"}, "ground_state": {"method": "r²SCAN", "program": "our DFT code", "energy_above_hull_meV_per_atom": 19, "magnetic_order": "none"}, "notes_on_the_results": {"notes": ["Charges from +2 to 0 were calculated, in a supercell of 54 atoms whose images lie 10.1 Å apart. There, at one mean-value k-point, away from Γ, VASP relaxed eight defect structures with PBEsol, and then, with r²SCAN, the best at each charge that the defect held. A relaxation stops, often at its first step in the second functional, once it is predicted to gain under 4 meV more in the first or 8 meV in the second, and that gain is counted. One that runs out of steps may have up to 50 meV left. The size correction (after Kumagai and Oba) uses a static permittivity of 12.5 to 13.7 by axis. Of three sites it is on the one that is lowest at a charge of +2, by 0.21 and 0.65 eV in PBEsol. Its other charges were started only there, and on another site its levels may differ. Of the eight sites that S has, only three were calculated.", "Aligned by the mean electrostatic potential, HSE06's valence-band top lies 0.63 eV below r²SCAN's, and its conduction-band bottom 0.03 eV above r²SCAN's, whose gap is 0.58 eV with the supercell's settings. These values leave out spin–orbit coupling, which narrows the ground state's gap by 0.02 eV. Unless it is said below, a deep level stays put while those edges move, so its depth changes by that edge's shift.", "The defect is neutral at every Fermi level, with no level in the gap.", "At a charge of 0, its 2 nearest Cu (at first 2.28 Å away) move about 0.65 Å outwards, and its nearest Te (at first 2.38 Å away) moves about 0.35 Å inwards.", "These energies put the crystal 19 meV per atom above its competing phases of other formulas, which is within the functional's error, so it is taken as level with them, which narrows the chemical potentials' range or fixes them.", "No run was made at a negative charge, since the search stops where PBEsol shows no level of the defect's own for more electrons, so such a state isn't ruled out."]}, "run_times": {"this_property": ["Our DFT code, HSE06 single point with band energies (27 atoms, 3×3×3 k-mesh, bands at 5 k-points): 6.3 min on 32 vCPUs (AMD EPYC).", "Our DFT code, r²SCAN single point with band energies (27 atoms, 32 k-points, bands at 4 k-points): 13 s on 16 vCPUs (AMD EPYC).", "Our DFT code, r²SCAN DFPT Γ-point phonons, permittivity and Born charges with their ground state (27 atoms, 45 k-points, 135-point k-mesh for the density and further k-points of its own for the field's response): 14 min on 16 vCPUs (AMD EPYC).", "pydefect, finite-size charge corrections, 5 runs: 2 s each on 4 vCPUs (Intel Xeon), summing to 10 s.", "Its runs, timed or not, include those on the perfect crystal, and any on an element, but not those behind its hull of competing phases."]}}